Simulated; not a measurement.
{"formula": "LaGeF", "space_group": "Cmcm", "property": "plasma frequency and Fermi velocity", "method": {"name": "r²SCAN", "program": "The DFT code and BoltzTraP2 26.3.1", "known_error": "In our tests on 28 metals, its plasma frequencies missed the measured ones by 13% in the median and were mostly too high, most of all in the magnets Fe and FeSn, at 1.7 and 2.6 times the measured."}, "notes": ["BoltzTraP2 interpolated the bands from 15425 irreducible k-points. The sums over the Fermi surface are at 300 K, without spin–orbit coupling. The plasma frequency is Drude's, unscreened. All electrons are taken to have one mean free path λ, which isn't calculated. Correlations that make electrons heavier are left out."], "caution": "The crystal's structure or ground state is in some doubt; see the notes after the results.", "structure": {"cell": {"a": 4.202, "b": 14.097, "c": 4.021}, "sites": [["La", "4c", 0, 0.1379, 0.25], ["Ge", "4c", 0, 0.4485, 0.25], ["F", "4c", 0, 0.745, 0.25]], "relaxed_in": "r²SCAN", "starting_structure": "a calculated one from the Alexandria database"}, "values": {"plasma_frequency_eV": 1.87, "rms_fermi_velocity_1e5_m_per_s": 3.55, "resistivity_times_mean_free_path_1e-16_ohm_m2": 56.0, "lowest_plasma_frequency_eV": 0.54, "highest_plasma_frequency_eV": 2.43, "resistivity_times_mean_free_path_along_best_axis_1e-16_ohm_m2": 37.6, "resistivity_times_mean_free_path_along_worst_axis_1e-16_ohm_m2": 419}, "ground_state": {"method": "r²SCAN", "program": "dft", "energy_above_hull_meV_per_atom": 0, "magnetic_order": "none"}, "notes_on_the_results": {"notes": ["The plasma frequency is 2.43 eV along c, 2.07 along a and 0.54 along b, with a root mean square of 1.87. On their own k-mesh, these sums have 0.21 states per eV and atom at the Fermi level.", "The resistivity times λ is 37.6 × 10⁻¹⁶ Ω m² along c, 40.7 along a and 419 along b, with a harmonic mean of 56.0.", "The remaining notes are on the crystal's structure and ground state.", "The ground state's bands, in r²SCAN, touch or overlap only slightly, and that functional can close a real gap."]}, "run_times": {"this_property": ["r²SCAN single point with band energies (6 atoms, 400 k-points, bands at 132 k-points): 12 s on 4 vCPUs (AMD EPYC).", "r²SCAN single point with band energies, 14 runs (6 atoms, 400 k-points): from 7 s (bands at 320 k-points) to 34 s (bands at 3,856 k-points) on 16 vCPUs (AMD EPYC), summing to 4.3 min.", "BoltzTraP2, band interpolation and Boltzmann transport, 4 runs (6 atoms): from 3 s (2 bands, 132 irreducible k-points) to 17 s (3 bands, 2,032 irreducible k-points) on 4 vCPUs (AMD EPYC), summing to 30 s.", "BoltzTraP2, band interpolation and Boltzmann transport, 2 runs (6 atoms, 2 bands): 2.3 min (5,628 irreducible k-points) and 21 min (15,425 irreducible k-points) on 32 vCPUs (AMD EPYC).", "Together these used 14 vCPU-hours."]}}